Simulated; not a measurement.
{"material": "amorphous SiO₂/largely crystalline HfO₂ with an oxide layer of 75% Tb and 25% Y", "family": "dipole layers between amorphous silica and largely crystalline hafnia", "design": {"dopant": "Tb", "codopant": "Y", "share": 25}, "added_cations_1e14_per_cm2": {"Tb": 5.44, "Y": 1.81}, "method": "Learned potentials made this structure. NEP89 quenched the two films, and PET-MAD relaxed them, and then, with every mass set to 25 u, melted the middle of the stack at 5000 K, held it at 3200 K for 4.5 ps, cooled it to 1400 K in 9 ps and then to 100 K, and relaxed it. r²SCAN in our DFT code at 500 eV (PAW, Γ point, dipole correction) then relaxed it for up to 12 steps, towards 0.12 eV/Å. Atoms tagged 0 stayed where the potentials put them, and those tagged 2 moved as one body. The undoped stacks' and crystalline oxides' values were calculated beforehand in our DFT code, with the same PAW files. A threshold shift is the vacuum step of a blank, which is the same stack with a layer of HfO₂, less this stack's. The learned potential is poor for open 4f shells, so it melted Y in place of Tb, and only the DFT relaxation tells the two apart. There Tb is trivalent, with its 4f electrons held in the core, so their levels are left out of the gap.", "check_against_measurements": "This method missed its check: for six elements, differences between mean shifts were 0.32 V off, where 0.25 was allowed and predicting no change gives 0.44. That supports a large change's direction, and not its size. The other quantities are unchecked. No measured shift was compared for Tb. Measured with Y alone, in other stacks: −0.14 V for 0.1 nm of its oxide, and −0.22 V for 0.7 nm (Zheng et al., IEEE Transactions on Electron Devices, 2022).", "limits": "There is no silicon channel, gate metal or fixed charge, and the layer was put at the interface by hand. The potentials have no explicit long-range electrostatics. PET-MAD's energies favour large dipoles more than r²SCAN's do, so it probably exaggerates differences between layers. The slab's free faces can set its gap. The melt's height is fixed by an assumed volume for each oxide, which the added thickness mostly repeats.", "note": "This is one small glass. Its step scatters from glass to glass by 0.6 to 1.2 V, depending on the layer, so only the mean of many is a prediction. A state's shares are as our DFT code divides it among the atoms, and another division would give other shares.", "caution": "Some of these results are doubtful; see the notes after them.", "zero_of_the_shifts": "The blank only adds HfO₂ to HfO₂, which should shift nothing, yet its vacuum step lies 0.26 ± 0.05 V from that of the stack with no layer, for an unknown cause. So the zero of these shifts is unsure by about that much, and those from the blank were mostly more negative than the measured ones.", "threshold_shift_of_all_cells_V": {"mean": -0.45, "standard_error": 0.07, "cells": 126, "mean_from_the_stack_with_no_layer": -0.193}, "r2SCAN": {"vacuum_step_hafnia_less_silica_eV": -0.189, "slab_gap_eV": 3.837, "highest_filled_state_shares": {"O": 0.92, "Si": 0.0, "Hf": 0.07, "Tb": 0.01, "Y": 0.0}, "lowest_empty_state_shares": {"O": 0.43, "Si": 0.04, "Hf": 0.24, "Tb": 0.28, "Y": 0.01}, "threshold_shift_V": -0.727, "largest_force_left_eV_per_angstrom": 0.112, "dopants": {"Tb": {"effective_coordination_number": 5.21, "oxygen_bond_angstrom": 2.254, "share_of_its_oxygens_on_Si": 0.32, "share_of_its_oxygens_on_Hf": 0.71}, "Y": {"effective_coordination_number": 5.41, "oxygen_bond_angstrom": 2.296, "share_of_its_oxygens_on_Si": 0.5, "share_of_its_oxygens_on_Hf": 0.5}}, "Si_O_Si_bridges": 42, "oxygens_on_one_Si": 12, "O_O_bonds": 0}, "structure_from_the_learned_potentials": {"cell_angstrom": [10.5, 10.5, 30.0], "elements": "O O O O O O O O O O Si O O Si O Si O Si Si Si O O Si O Si Si O O O O O O O O O Si Si Si Si O O O O Si Si Si Si O O O O O O Si O Si Si Si O Si Si O O O Si O O O O O O O O O Hf O O Hf O O O O Hf Hf O Hf Hf O O O O O O O Hf Hf Hf O O O Hf O O O O Hf O O O O O Hf Hf O O O O Hf O O O Hf Hf O O Hf Hf O O O Hf O Hf O O Hf Hf O Hf O Hf O O O O Tb Y Tb O O O O O Tb Tb O Tb O Tb O O Y O O", "tags": "11111101011001100110110011000111111010000000110010101101010001010100000021221212222211112112111112211221111222121222221121212211222221111121221111111111111111111111", "positions_angstrom": [[1.745, 5.227, 12.399], [3.702, 6.482, 13.466], [9.305, 9.861, 11.075], [1.179, 0.49, 10.484], [9.814, 5.135, 11.5], [10.406, 3.903, 13.806], [4.453, 9.65, 7.15], [0.468, 2.133, 15.907], [8.537, 1.467, 6.701], [7.033, 5.172, 14.631], [3.413, 5.449, 12.247], [7.376, 3.233, 5.388], [0.946, 4.693, 7.39], [4.522, 3.766, 17.448], [5.783, 10.497, 10.906], [6.876, 3.673, 9.312], [5.668, 2.308, 6.913], [3.552, 2.582, 12.986], [1.628, 2.042, 10.671], [7.638, 4.477, 6.429], [7.512, 4.774, 10.334], [6.955, 2.131, 9.841], [7.037, 1.801, 6.173], [3.736, 7.984, 9.209], [1.015, 3.217, 14.867], [10.332, 10.265, 9.914], [4.227, 7.091, 6.802], [0.634, 2.072, 6.982], [2.06, 8.692, 7.283], [9.726, 8.374, 13.16], [4.12, 4.066, 12.625], [3.883, 5.917, 10.781], [7.302, 9.025, 12.509], [0.563, 2.821, 11.603], [8.572, 7.267, 10.934], [10.15, 5.696, 7.414], [9.672, 8.578, 14.801], [1.544, 3.213, 7.719], [5.978, 0.838, 9.56], [6.539, 0.26, 5.796], [0.088, 8.867, 9.116], [5.784, 6.479, 8.779], [7.687, 3.846, 7.927], [4.573, 2.698, 8.039], [5.8, 9.188, 11.871], [4.778, 7.006, 9.953], [0.469, 8.68, 7.534], [9.09, 5.178, 6.288], [5.642, 7.822, 11.011], [5.279, 3.87, 8.954], [3.017, 10.042, 16.068], [10.352, 9.984, 6.758], [3.022, 2.018, 11.526], [8.723, 8.584, 11.892], [9.738, 0.863, 8.888], [0.371, 4.249, 12.29], [5.798, 6.813, 7.171], [8.829, 5.757, 10.379], [4.536, 1.378, 8.995], [9.944, 0.983, 7.288], [3.575, 8.362, 7.62], [0.725, 8.338, 15.215], [6.461, 5.6, 6.342], [1.532, 4.648, 15.494], [6.073, 9.755, 7.013], [4.754, 1.894, 13.793], [9.519, 5.755, 8.907], [6.605, 8.215, 6.861], [3.15, 3.108, 7.378], [6.627, 10.364, 8.429], [1.504, 2.949, 9.307], [10.481, 7.232, 7.016], [4.63, 1.343, 22.794], [6.686, 6.329, 17.04], [1.128, 8.064, 24.184], [1.126, 9.318, 22.601], [8.281, 3.584, 16.39], [6.377, 5.479, 23.084], [4.956, 10.025, 18.44], [1.13, 6.592, 22.796], [6.376, 4.104, 24.554], [8.124, 9.32, 22.601], [9.878, 5.481, 23.084], [4.63, 2.812, 24.186], [2.959, 3.86, 17.78], [0.983, 1.347, 20.343], [9.736, 6.613, 19.017], [9.809, 5.395, 20.911], [8.127, 6.595, 22.794], [0.427, 4.071, 18.491], [5.335, 2.35, 17.389], [1.131, 4.066, 22.604], [6.34, 4.987, 20.876], [10.015, 8.067, 20.403], [1.656, 5.361, 17.45], [1.504, 8.714, 20.444], [3.74, 8.635, 17.424], [2.88, 1.664, 24.612], [2.878, 4.105, 24.562], [0.516, 0.974, 18.463], [6.174, 1.133, 18.995], [9.873, 1.666, 24.611], [2.88, 6.916, 24.612], [7.701, 2.58, 19.223], [6.56, 10.479, 20.809], [8.272, 5.599, 16.13], [4.684, 7.37, 18.732], [6.377, 9.356, 24.559], [8.128, 1.348, 22.785], [4.628, 6.594, 22.792], [1.298, 6.325, 19.227], [9.876, 0.23, 23.085], [4.366, 3.865, 20.549], [6.377, 6.913, 24.611], [9.878, 6.916, 24.61], [4.634, 9.319, 22.599], [4.625, 4.067, 22.603], [2.878, 0.23, 23.084], [2.92, 5.224, 21.022], [10.088, 2.87, 20.564], [1.127, 1.342, 22.801], [6.352, 6.314, 19.083], [4.63, 8.064, 24.184], [9.934, 0.092, 20.948], [2.878, 9.357, 24.553], [8.128, 2.814, 24.18], [8.293, 9.319, 20.206], [5.056, 2.111, 20.249], [8.128, 4.072, 22.598], [6.382, 1.663, 24.608], [8.127, 8.064, 24.185], [9.876, 4.107, 24.555], [6.38, 0.227, 23.083], [8.204, 5.268, 18.93], [2.477, 0.034, 20.851], [1.132, 4.459, 20.436], [8.261, 3.945, 20.522], [8.514, 7.571, 15.33], [1.128, 2.815, 24.188], [1.936, 9.0, 18.38], [2.879, 5.477, 23.088], [9.873, 9.357, 24.556], [2.39, 2.84, 20.373], [6.808, 7.805, 20.39], [5.124, 4.61, 18.733], [4.764, 10.394, 14.82], [6.455, 2.834, 15.361], [9.55, 2.513, 17.84], [6.627, 0.632, 15.664], [7.902, 0.022, 18.527], [3.037, 7.84, 20.968], [4.833, 4.348, 15.97], [8.453, 8.035, 18.392], [4.856, 8.893, 20.456], [5.288, 6.362, 15.216], [5.331, 8.493, 15.982], [7.444, 9.286, 16.7], [10.213, 6.119, 16.994], [1.799, 6.638, 14.55], [9.376, 9.958, 15.613], [2.941, 6.802, 16.418], [0.975, 10.322, 16.65], [4.731, 9.294, 13.021], [2.237, 2.616, 13.961]]}, "structure_after_r2SCAN": {"cell_angstrom": [10.5, 10.5, 30.0], "elements": "O O O O O O O O O O Si O O Si O Si O Si Si Si O O Si O Si Si O O O O O O O O O Si Si Si Si O O O O Si Si Si Si O O O O O O Si O Si Si Si O Si Si O O O Si O O O O O O O O O Hf O O Hf O O O O Hf Hf O Hf Hf O O O O O O O Hf Hf Hf O O O Hf O O O O Hf O O O O O Hf Hf O O O O Hf O O O Hf Hf O O Hf Hf O O O Hf O Hf O O Hf Hf O Hf O Hf O O O O Tb Y Tb O O O O O Tb Tb O Tb O Tb O O Y O O", "tags": "11111101011001100110110011000111111010000000110010101101010001010100000021221212222211112112111112211221111222121222221121212211222221111121221111111111111111111111", "positions_angstrom": [[1.7, 5.145, 12.277], [3.567, 6.5, 13.374], [9.29, 9.86, 11.071], [1.187, 0.465, 10.464], [9.767, 5.103, 11.484], [10.387, 3.895, 13.772], [4.453, 9.65, 7.15], [0.423, 2.076, 15.834], [8.537, 1.467, 6.701], [6.978, 5.124, 14.528], [3.346, 5.436, 12.184], [7.376, 3.233, 5.388], [0.946, 4.693, 7.39], [4.461, 3.761, 17.38], [5.787, 10.495, 10.896], [6.876, 3.673, 9.312], [5.668, 2.308, 6.913], [3.53, 2.599, 12.955], [1.598, 2.026, 10.66], [7.638, 4.477, 6.429], [7.487, 4.79, 10.32], [6.959, 2.13, 9.833], [7.037, 1.801, 6.173], [3.736, 7.984, 9.209], [0.981, 3.185, 14.837], [10.324, 10.26, 9.916], [4.227, 7.091, 6.802], [0.634, 2.072, 6.982], [2.06, 8.692, 7.283], [9.686, 8.349, 13.148], [4.096, 4.086, 12.607], [3.869, 5.894, 10.73], [7.276, 9.027, 12.492], [0.481, 2.757, 11.568], [8.564, 7.274, 10.908], [10.15, 5.696, 7.414], [9.58, 8.536, 14.795], [1.544, 3.213, 7.719], [5.978, 0.838, 9.56], [6.539, 0.26, 5.796], [0.088, 8.867, 9.116], [5.784, 6.479, 8.779], [7.687, 3.846, 7.927], [4.573, 2.698, 8.039], [5.779, 9.179, 11.852], [4.772, 6.999, 9.948], [0.469, 8.68, 7.534], [9.09, 5.178, 6.288], [5.651, 7.809, 10.992], [5.279, 3.87, 8.954], [2.9, 10.017, 15.99], [10.352, 9.984, 6.758], [2.994, 2.045, 11.494], [8.697, 8.581, 11.882], [9.738, 0.863, 8.888], [0.323, 4.196, 12.243], [5.798, 6.813, 7.171], [8.809, 5.762, 10.372], [4.536, 1.378, 8.995], [9.944, 0.983, 7.288], [3.575, 8.362, 7.62], [0.63, 8.304, 15.216], [6.461, 5.6, 6.342], [1.482, 4.592, 15.5], [6.073, 9.755, 7.013], [4.742, 1.881, 13.706], [9.519, 5.755, 8.907], [6.605, 8.215, 6.861], [3.15, 3.108, 7.378], [6.627, 10.364, 8.429], [1.504, 2.949, 9.307], [10.481, 7.232, 7.016], [4.461, 1.256, 22.7], [6.546, 6.259, 16.899], [0.959, 7.977, 24.09], [0.956, 9.231, 22.506], [8.201, 3.52, 16.295], [6.207, 5.392, 22.989], [4.839, 9.971, 18.31], [0.961, 6.505, 22.702], [6.207, 4.018, 24.46], [7.955, 9.233, 22.507], [9.708, 5.394, 22.99], [4.46, 2.725, 24.091], [2.921, 3.923, 17.833], [0.836, 1.253, 20.287], [9.579, 6.487, 18.952], [9.633, 5.306, 20.809], [7.958, 6.508, 22.699], [0.347, 4.059, 18.382], [5.207, 2.31, 17.302], [0.962, 3.98, 22.51], [6.212, 4.943, 20.798], [9.818, 8.013, 20.243], [1.588, 5.388, 17.429], [1.334, 8.598, 20.343], [3.633, 8.585, 17.309], [2.71, 1.578, 24.517], [2.708, 4.019, 24.468], [0.393, 0.907, 18.402], [6.025, 1.07, 18.922], [9.704, 1.579, 24.517], [2.71, 6.829, 24.517], [7.556, 2.463, 19.138], [6.367, 10.448, 20.744], [8.159, 5.528, 16.066], [4.582, 7.323, 18.616], [6.208, 9.269, 24.465], [7.959, 1.261, 22.691], [4.458, 6.508, 22.698], [1.143, 6.305, 19.199], [9.706, 0.143, 22.99], [4.255, 3.859, 20.422], [6.207, 6.826, 24.516], [9.708, 6.829, 24.516], [4.464, 9.232, 22.505], [4.456, 3.98, 22.508], [2.708, 0.143, 22.99], [2.77, 5.135, 20.916], [9.919, 2.791, 20.385], [0.957, 1.256, 22.706], [6.301, 6.356, 18.982], [4.46, 7.977, 24.089], [9.751, 0.015, 20.875], [2.709, 9.27, 24.458], [7.958, 2.727, 24.086], [8.077, 9.225, 20.201], [4.879, 2.081, 20.128], [7.958, 3.985, 22.504], [6.213, 1.576, 24.514], [7.958, 7.977, 24.091], [9.707, 4.02, 24.461], [6.211, 0.14, 22.989], [8.078, 5.11, 18.793], [2.328, -0.083, 20.747], [0.991, 4.361, 20.354], [8.069, 3.857, 20.427], [8.419, 7.511, 15.268], [0.958, 2.729, 24.094], [1.85, 8.921, 18.298], [2.709, 5.391, 22.994], [9.703, 9.27, 24.462], [2.212, 2.745, 20.305], [6.568, 7.767, 20.433], [5.141, 4.58, 18.627], [4.653, 10.378, 14.765], [6.377, 2.765, 15.304], [9.444, 2.488, 17.818], [6.516, 0.577, 15.656], [7.738, -0.144, 18.497], [2.849, 7.734, 20.906], [4.719, 4.295, 15.875], [8.043, 7.75, 18.418], [4.628, 8.852, 20.358], [5.207, 6.302, 15.09], [5.205, 8.442, 15.86], [7.275, 9.182, 16.656], [10.106, 6.104, 16.931], [1.665, 6.588, 14.49], [9.252, 9.893, 15.622], [2.835, 6.773, 16.316], [0.881, 10.304, 16.6], [4.662, 9.271, 12.95], [2.215, 2.615, 13.922]]}, "notes_on_the_results": {"known_limit": "Where our DFT code holds a lanthanide's 4f shell in the core, it uses pslibrary's PAW files with an added f projector. That projector was set by agreement with VASP, so a repeat in VASP isn't wholly independent. "}, "run_times": ["melt and quench of 2 cells with the learned potential PET-MAD, 64 runs (164 atoms): 2,499 to 4,549 s each on 4 vCPUs (AMD EPYC, Intel Xeon).", "r²SCAN relaxation in our DFT code, 127 runs (164 atoms): 147 to 1,082 s each on 16 vCPUs (AMD EPYC, Intel Xeon).", "HSE06 single point in our DFT code, 4 runs (164 atoms): 562 to 1,181 s each on 16 vCPUs (AMD EPYC, Intel Xeon)."]}